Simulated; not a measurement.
{"formula": "LiNbAs2O7", "space_group": "P1", "property": "point defect", "of": {"defect": "O vacancy", "site": ["O", "1a", 0.9639, 0.0148, 0.636]}, "method": {"name": "DD-RSH-CAM supercell at one k-point, with the atoms held where r²SCAN left them after a search in PBEsol, and corrected for its size", "program": "VASP 6.6.1, with our DFT code for the band gap and the permittivities, and pydefect 0.10.1 for the correction", "known_error": "Seven anion vacancies' levels were 0.2 eV from measured ones on average."}, "notes": ["The remaining notes are on the crystal's structure and ground state.", "In a wide-gap oxide of Ti, V, Nb, Ta, Mo or W, the gap in r²SCAN is typically 0 to 15% below the measured edge of absorption, by our tests."], "caution": "Some of these results are doubtful; see the notes after them.", "structure": {"cell": {"a": 5.055, "b": 5.184, "c": 6.157, "alpha": 109.6, "beta": 100.72, "gamma": 98.46}, "sites": [["Li", "1a", 0, 0, 0], ["Nb", "1a", 0.6222, 0.1454, 0.419], ["As", "1a", 0.1133, 0.7412, 0.5537], ["As", "1a", 0.466, 0.5383, 0.96], ["O", "1a", 0.2137, 0.705, 0.8228], ["O", "1a", 0.3211, 0.1767, 0.2532], ["O", "1a", 0.3975, 0.8043, 0.4601], ["O", "1a", 0.6309, 0.4143, 0.732], ["O", "1a", 0.7106, 0.8586, 0.133], ["O", "1a", 0.8906, 0.4387, 0.3637], ["O", "1a", 0.9639, 0.0148, 0.636]], "relaxed_in": "r²SCAN", "starting_structure": "a calculated one from the Alexandria database"}, "values": {"host_band_gap_eV": 5.67, "stable_charges": [2, 0, -2], "transition_levels": [{"charges": "+2/0", "above_valence_band_eV": 2.87, "below_conduction_band_eV": 2.8}, {"charges": "0/-2", "above_valence_band_eV": 3.97, "below_conduction_band_eV": 1.7}]}, "ground_state": {"method": "r²SCAN", "program": "our DFT code", "energy_above_hull_meV_per_atom": 50, "magnetic_order": "none"}, "notes_on_the_results": {"notes": ["From another starting structure this defect rearranged the whole cell, so a lower form exists, its energies are upper limits, and its levels may be wrong.", "Charges from +2 to −2 were calculated, in a supercell of 66 atoms whose images lie 10.1 Å apart. There, at one mean-value k-point, away from Γ, VASP relaxed 14 defect structures with PBEsol, and then, with r²SCAN, the best at each charge that the defect held. A relaxation stops, often at its first step in the second functional, once it is predicted to gain under 4 meV more in the first or 8 meV in the second, and that gain is counted. One that runs out of steps may have up to 50 meV left. The size correction (after Kumagai and Oba) uses a static permittivity of 9.3 to 15.9 by axis. Of three sites it is on the one that is lowest at a charge of 0, by 0.19 and 2.38 eV in PBEsol. Its other charges were started only there, and on another site its levels may differ. Of the seven sites that O has, only three were calculated.", "VASP then ran DD-RSH-CAM on five of the defect's structures and on the perfect cell, with the atoms held. Those are the states that were stable in r²SCAN or might become so, and the hybrid hasn't tested any other charge. The valence-band top is the perfect cell's highest level, moved by r²SCAN's step from its k-point to the true top, and the gap of 5.7 eV is DD-RSH-CAM's by our DFT code. DD-RSH-CAM's share of exact exchange falls from 100% at short range to 27% at long range, which is the inverse of the crystal's electronic permittivity, and is half way between at 0.4 Å. Where a band edge is made of d levels whose shell isn't full, DD-RSH-CAM's gap can be far too wide: by 1 to 3 eV in the monoxides from MnO to NiO (Liu et al., 2020, J. Phys.: Condens. Matter 32, 015502). In our tests it is 0.7 eV too wide in TiO₂, whose shell is empty, and in LiCoO₂, whose cobalt has no moment, it is 6.5 eV where HSE06 gives 4.2.", "As the Fermi level rises through the gap, the defect's charge goes from +2 to 0, then −2. (+2/0) lies 2.87 eV above the valence-band top and 2.80 eV below the conduction-band bottom. It takes more than one electron at once (negative U), and there the charge +1 lies 1.05 eV higher. (0/−2) lies 3.97 eV above the valence-band top and 1.70 eV below the conduction-band bottom. It takes more than one electron at once (negative U), and there the charge −1 lies 0.91 eV higher.", "Counting from the valence-band top, the study from r²SCAN's energies, in HSE06's gap of 4.3 eV, has (+2/0) at 1.91 eV; (0/−2) at 2.84 eV. That puts (+2/0) 2.38 eV and (0/−2) 1.45 eV below HSE06's conduction-band bottom.", "At a charge of 0, one O atom nearby moves 2.5 Å, into the empty site (so that the vacancy is then on that atom's site), and then has 1 As at 1.72 Å. At a charge of −2, one O atom nearby moves 1.8 Å, to lie between two empty sites, and then has 1 Nb at 1.83 Å and 1 Li at 2.07 Å. At a charge of +2, one O atom nearby moves 2.7 Å, into the empty site (so that the vacancy is then on that atom's site), and then has 1 As at 1.79 Å and 1 Nb at 1.92 Å, while one other O atom moves 1.7 Å, and 4 atoms have between them formed 2 As–O bonds of 1.75 to 1.79 Å.", "At a charge of 0, DD-RSH-CAM leaves a force of 2.1 eV/Å, net of any in the perfect cell, on an atom, so that state might gain up to some tenths of an eV by relaxing.", "At a charge of +2 at least one starting structure didn't settle, or rearranged the whole cell, and is left out.", "At a charge of 0 and +2 the vacancy has moved from the site that is named to a neighbouring one, which may be of another kind. Only the nearest neighbours are listed, so longer bonds may be left out."]}, "run_times": {"this_property": ["Our DFT code, r²SCAN DFPT permittivity and Born charges with their ground state (11 atoms, 80 k-points, further k-points of its own for the field's response): 19 s on 16 vCPUs (Intel Xeon).", "Our DFT code, RPA@r²SCAN dielectric matrix at one q-point with its ground state (11 atoms, 8 k-points, 1,306 empty bands, 150 eV screening cutoff): 47 s on 16 vCPUs (Intel Xeon).", "Our DFT code, DD-RSH-CAM single point (11 atoms, 45 k-points): 58 s on 16 vCPUs (Intel Xeon).", "Our DFT code, DD-RSH-CAM's screened stand-in single point with band energies (11 atoms, 45 k-points, bands at 3 k-points): 2.2 min on 16 vCPUs (Intel Xeon).", "Our DFT code, r²SCAN single point (11 atoms, 80 k-points): 26 s on 4 vCPUs (Intel Xeon).", "Our DFT code, HSE06 single point with band energies (11 atoms, 45 k-points, bands at 3 k-points): 55 s on 16 vCPUs (Intel Xeon).", "Our DFT code, r²SCAN single point with band energies (11 atoms, 140 k-points, bands at 4 k-points): 39 s on 4 vCPUs (Intel Xeon).", "Our DFT code, r²SCAN DFPT Γ-point phonons, permittivity and Born charges with their ground state (11 atoms, 80 k-points, further k-points of its own for the field's response): 47 s on 16 vCPUs (Intel Xeon).", "pydefect, finite-size charge corrections, 18 runs: 2 to 4 s each on 4 vCPUs, summing to 48 s.", "Its runs, timed or not, include those on the perfect crystal, and the semilocal search for the defect's structures."]}}